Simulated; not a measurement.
{"formula": "La2Pd3Ge5", "space_group": "Ibam", "property": "electric field gradients and quadrupole couplings", "method": {"name": "r²SCAN", "program": "our DFT code", "known_error": "In our tests on 74 crystals, 83 quadrupole couplings of various elements lay typically 10% from the measured ones, and within 25% four times in five, though small ones can be far off."}, "notes": ["The gradients are for atoms at rest. Vzz is the tensor's principal value of largest size. A coupling is the size of eQVzz/h, for the isotope's tabulated quadrupole moment Q (Stone, IAEA, INDC(NDS)-0833, 2021). A site's number counts its element's sites in the structure's order."], "caution": "Some of these results are doubtful; see the notes after them.", "structure": {"cell": {"a": 10.229, "b": 12.24, "c": 6.252}, "sites": [["La", "8j", 0.2332, 0.3712, 0], ["Pd", "4a", 0, 0, 0.25], ["Pd", "8j", 0.1094, 0.6389, 0], ["Ge", "4b", 0.5, 0, 0.25], ["Ge", "8g", 0, 0.2273, 0.25], ["Ge", "8j", 0.1511, 0.1083, 0]], "relaxed_in": "r²SCAN", "starting_structure": "a calculated one from the Open Quantum Materials Database"}, "values": {"sites": {"La": {"Vzz_1e21_V_per_m2": -3.06, "asymmetry": 0.15, "Vzz_axis": "at 29° to its shortest bond (to Ge)", "isotope": "139La", "quadrupole_coupling_size_MHz": 15.2, "highest_NQR_line_MHz": 3.26}, "Pd1": {"Vzz_1e21_V_per_m2": 2.08, "asymmetry": 0.77, "isotope": "105Pd", "quadrupole_coupling_size_MHz": 33.3, "highest_NQR_line_MHz": 9.14}, "Pd2": {"Vzz_1e21_V_per_m2": 1.55, "asymmetry": 0.45, "isotope": "105Pd", "quadrupole_coupling_size_MHz": 24.8, "highest_NQR_line_MHz": 7.17}, "Ge1": {"Vzz_1e21_V_per_m2": -7.42, "asymmetry": 0.52, "isotope": "73Ge", "quadrupole_coupling_size_MHz": 35.2, "highest_NQR_line_MHz": 5.73}, "Ge2": {"Vzz_1e21_V_per_m2": -8.86, "asymmetry": 0.39, "isotope": "73Ge", "quadrupole_coupling_size_MHz": 42.0, "highest_NQR_line_MHz": 6.91}, "Ge3": {"Vzz_1e21_V_per_m2": -7.93, "asymmetry": 0.28, "isotope": "73Ge", "quadrupole_coupling_size_MHz": 37.6, "highest_NQR_line_MHz": 6.22}}}, "ground_state": {"method": "r²SCAN", "program": "our DFT code", "energy_above_hull_meV_per_atom": 0, "magnetic_order": "none"}, "notes_on_the_results": {"notes": ["The gradient at Pd1 and Pd2 is what is left of large parts that cancel. In our repeats of gradients over 0.3 × 10²¹ V/m² that passed our other checks, our DFT code's and VASP's sizes differed by over a quarter at 3 of 36 sites of Pd and 12 of 55 of Pt.", "At Pd1, Pd2, Ge1, Ge2 and Ge3, a coarser mesh of k-points may change the gradient by up to a quarter, or by 0.04 × 10²¹ V/m² where it is small."]}, "run_times": {"this_property": ["Our DFT code, r²SCAN single point with electric field gradients, 2 runs (20 atoms): 21 s (256 k-points) and 36 s (540 k-points) on 16 vCPUs (AMD EPYC)."]}}